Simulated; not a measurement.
{"formula": "Sr2RhRuO6", "space_group": "R-3", "property": "surface energy and band edges", "of": {"face": "(0 0 0 1)", "termination": "half a plane of Rh, with SrO3 at 1.12 Å beneath it as cut"}, "method": {"name": "r²SCAN on a slab", "program": "dft"}, "notes": ["The cut leaves half of one plane on each side, and a face that ends in a whole plane can have very different values.", "The cut breaks 22.0 Sr–O (2.77 Å) and 11.0 Rh–O (2.03 Å) bonds per nm², for the two new faces together.", "The slab is bare and stoichiometric. A learned potential (PET-OMat) chose its cut and starting positions, from which r²SCAN relaxed it.", "The remaining notes are on the crystal's structure and ground state.", "r²SCAN can choose the wrong magnetic order, or give one to a crystal that really has none."], "caution": "Some of these results are doubtful; see the notes after them.", "values": {"surface_energy_J_per_m2": null, "ionisation_energy_eV": null, "electron_affinity_eV": null}, "structure": {"cell": {"a": 5.618, "c": 13.327}, "sites": [["Sr", "6c", 0, 0, 0.2494], ["Rh", "3a", 0, 0, 0], ["Ru", "3b", 0, 0, 0.5], ["O", "18f", 0.0074, 0.4427, 0.2492]], "relaxed_in": "r²SCAN", "starting_structure": "a calculated one from the Alexandria database", "slab": {"atoms": 60, "thickness_A": 13.3, "surface_cell": {"a": 5.62, "b": 9.73, "gamma": 90.0}}}, "ground_state": {"method": "r²SCAN", "program": "dft", "energy_above_hull_meV_per_atom": 0, "magnetic_order": "ferromagnetic"}, "notes_on_the_results": {"notes": ["More than 3.5 Å below the face, neighbouring atoms move 0.5 Å against each other as the slab relaxes, so it may no longer be a piece of this crystal. So its figures are unreliable, and none is given as a value.", "The remaining notes are on the crystal's structure and ground state.", "Without a U, the gap in r²SCAN of a compound with moments on an open d shell can be several times too narrow.", "The ground state leaves out spin–orbit coupling, which is strong on Ru, and can change or remove the moments, and with them the order and any gap."], "on_the_method": {"known_error": "None applies, since it gives no value."}}, "run_times": {"this_property": ["The learned potential PET-OMat, first guess at the structure, which DFT may not use (10 atoms): 10 s on 4 vCPUs (AMD EPYC).", "The learned potential PET-OMat, screening and relaxations of candidate slabs, 4 runs (at most 96 atoms): from 1.7 min (1 face) to 6.7 min (13 faces) on 16 vCPUs (AMD EPYC), summing to 14 min.", "r²SCAN relaxation in a fixed cell, 11 runs (spin-polarised, cell with vacuum): from 27 s (30 atoms, 16 k-points, 6 steps) to 3.7 min (100 atoms, 12 k-points, 8 steps) on 16 vCPUs (AMD EPYC), summing to 19 min.", "r²SCAN single point, 20 runs (spin-polarised): from 17 s (30 atoms, 16 k-points, cell with vacuum) to 5.3 min (60 atoms, 70 k-points, cell with vacuum) on 16 vCPUs (AMD EPYC), summing to 27 min.", "r²SCAN single point (10 atoms, 200 k-points, spin-polarised): 29 s on 4 vCPUs (AMD EPYC).", "r²SCAN single point with band energies, 3 runs (spin-polarised, cell with vacuum): from 2.9 min (60 atoms, 20 k-points, bands at 29 k-points) to 5.4 min (60 atoms, 70 k-points, bands at 29 k-points) on 16 vCPUs (AMD EPYC), summing to 14 min.", "r²SCAN single point with band energies, 2 runs (10 atoms, bands at 1 k-point, spin-polarised): 8 s (4×4×4 k-mesh) and 13 s (162 k-points) on 4 vCPUs (AMD EPYC).", "HSE06 single point with band energies (10 atoms, 4×4×4 k-mesh, bands at 3 k-points, spin-polarised): 41 s on 16 vCPUs (AMD EPYC).", "HSE06 single point, 3 runs (spin-polarised, cell with vacuum): from 4.5 min (40 atoms, 9 k-points) to 8.3 min (30 atoms, 16 k-points) on 16 vCPUs (AMD EPYC), summing to 18 min.", "HSE06 single point (60 atoms, 6 k-points, spin-polarised, cell with vacuum): 2.2 h on 16 vCPUs (AMD EPYC).", "Together these used 59 vCPU-hours.", "These runs were for 5 cuts of its faces together."]}}